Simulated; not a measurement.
{"formula": "Co3Ta4Se12", "space_group": "P-1", "property": "effective masses", "method": {"name": "r²SCAN+rVV10 without spin–orbit coupling or phonons, as the bare bands' conductivity masses, averaged over each edge's carriers at 300 K", "program": "The DFT code and BoltzTraP2 26.3.1", "known_error": "We have no test on magnets, whose masses depend strongly on the functional."}, "notes": ["A carrier's mass is the harmonic mean over directions.", "The distance to the next band is the least at one k-point, among the states within 0.1 eV of the edge.", "A density-of-states mass is that of one band with both spins which would hold as many carriers.", "The moments are held in their order, which a real crystal may have lost at 300 K. Another order, even of nearly the same energy, can halve or double a heavy mass.", "Coordinates of k are in the reciprocal axes of the conventional cell.", "The remaining notes are on the crystal's structure and ground state.", "r²SCAN's large moments can open a gap in a chalcogenide or pnictide of Fe, Co or Ni that is really a metal, as FeSe is, though a real gap may also be over twice as wide.", "r²SCAN+rVV10 can choose the wrong magnetic order, or give one to a crystal that really has none."], "caution": "Some of these results are doubtful; see the notes after them.", "structure": {"cell": {"a": 3.409, "b": 6.787, "c": 17.963, "alpha": 89.08, "beta": 86.34, "gamma": 75.53}, "sites": [["Co", "1a", 0, 0, 0], ["Co", "2i", 0.2552, 0.8253, 0.7192], ["Ta", "2i", 0.2537, 0.0819, 0.4045], ["Ta", "2i", 0.3216, 0.0923, 0.1472], ["Se", "2i", 0.0234, 0.1874, 0.8906], ["Se", "2i", 0.1454, 0.1899, 0.5501], ["Se", "2i", 0.1516, 0.3911, 0.2336], ["Se", "2i", 0.2516, 0.7002, 0.9311], ["Se", "2i", 0.3751, 0.9158, 0.2777], ["Se", "2i", 0.397, 0.6355, 0.6071]], "relaxed_in": "r²SCAN+rVV10", "starting_structure": "a calculated one from the Open Quantum Materials Database"}, "values": {"electron_mass_mₑ": 0.46, "electron_masses_by_direction_mₑ": {"at 4° from a": 0.18, "at 2° from the normal to the ac plane": 1.2, "at 3° from the normal to the ab plane": 4.3}, "electron_mass_within_layers_mₑ": 0.35, "electron_density_of_states_mass_mₑ": 1.0, "effective_density_of_conduction_states_at_300_K_per_cm3": 2.7e+19, "conduction_bottom_at": "near k = (0.03, 0.02, −0.17)", "distance_to_the_next_conduction_band_of_its_spin_eV": 0.29, "distance_to_the_conduction_bottom_of_the_other_spin_eV": 0.01, "hole_mass_mₑ": 0.47, "hole_masses_by_direction_mₑ": {"at 2° from a": 0.16, "at 2° from the normal to the ac plane": 5.1, "normal to the ab plane": 11}, "hole_mass_within_layers_mₑ": 0.32, "hole_density_of_states_mass_mₑ": 2.2, "effective_density_of_valence_states_at_300_K_per_cm3": 7.9e+19, "valence_top_at": "zone-boundary point k = (0, 0.5, 0.5)", "distance_to_the_next_valence_band_of_its_spin_eV": 0.03, "distance_to_the_valence_top_of_the_other_spin_eV": 0.01}, "ground_state": {"method": "r²SCAN+rVV10", "program": "dft", "energy_above_hull_meV_per_atom": 0, "magnetic_order": "ferromagnetic", "kind_of_order_is_decided_in_this_method": false}, "notes_on_the_results": {"notes": ["HSE06 puts the valence top near k = (0, 0.33, −0.33), so the holes' masses may differ from these.", "The gap of these bands, 0.14 eV, is well under HSE06's, 0.37, but HSE06 can overstate the gaps of such compounds, so either may be the nearer.", "The real crystal may be a metal, without these band edges.", "The remaining notes are on the crystal's structure and ground state.", "The crystal's relaxation began in space group C2/m with 19 atoms in the primitive cell, and didn't keep that symmetry.", "The magnetic order is undecided, since an order that lay near or below parallel spins in rougher runs has no final run on this structure.", "The ground state's band edges weren't searched for again with spin–orbit coupling, so its gap with that may be too wide."]}, "run_times": {"this_property": ["r²SCAN+rVV10 single point with band energies, 6 runs (19 atoms, 110 k-points, spin-polarised): from 40 s (bands at 2 k-points) to 4.8 min (bands at 74 k-points) on 16 vCPUs, summing to 13 min.", "BoltzTraP2, band interpolation and Boltzmann transport (19 atoms, 16 bands, 579 irreducible k-points): 9 s on 4 vCPUs (AMD EPYC).", "Together these used 3.4 vCPU-hours."]}}